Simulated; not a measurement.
{"formula": "Sn2TeSe3", "space_group": "Pmn2_1", "property": "Mössbauer parameters", "of": {"nucleus": "119Sn"}, "method": {"name": "r²SCAN+rVV10", "program": "dft", "known_error": "In our tests its isomer shifts missed 27 measured ones by 0.12 mm/s on average, and its splittings were typically a quarter off, and too large for tin(II)."}, "notes": ["The parameters are for atoms at rest. Velocities are for the γ ray of 23.87 keV. The splitting has the sign of eQVzz, for the excited level's tabulated quadrupole moment Q of −132 mb (Stone, IAEA, INDC(NDS)-0833, 2021). A site's number counts its element's sites in the structure's order.", "The isomer shift is against CaSnO₃ or SnO₂, from the density at the nucleus by a straight line that is fitted to the measured shifts of 27 sites. How well it ranks similar crystals hasn't been tested.", "Spin–orbit coupling is left out, which can move the gradients at and beside Sn and Te. In our tests it moved some heavy elements' by next to nothing, and Bi's in Bi₂Se₃ by over half."], "caution": "The crystal's structure or ground state is in some doubt; see the notes after the results.", "values": {"sites": {"Sn1": {"isomer_shift_mm_per_s": 1.51, "quadrupole_splitting_mm_per_s": -0.09, "Vzz_1e21_V_per_m2": 1.03, "asymmetry": 0.09, "Vzz_axis": "towards a neighbouring Se"}, "Sn2": {"isomer_shift_mm_per_s": 1.46, "quadrupole_splitting_mm_per_s": 0.18, "Vzz_1e21_V_per_m2": -2.19, "asymmetry": 0.28, "Vzz_axis": "along its bonds to Se and Te"}}, "mean_isomer_shift_mm_per_s": 1.49}, "structure": {"cell": {"a": 3.911, "b": 6.745, "c": 12.654}, "sites": [["Sn", "2a", 0, 0.0813, -0.001], ["Sn", "2a", 0, 0.4138, 0.5], ["Te", "2a", 0, 0.749, 0.3566], ["Se", "2a", 0, 0.0811, 0.623], ["Se", "2a", 0, 0.4149, 0.1229], ["Se", "2a", 0, 0.751, 0.8773]], "relaxed_in": "r²SCAN+rVV10", "starting_structure": "a calculated one from the Open Quantum Materials Database"}, "ground_state": {"method": "r²SCAN+rVV10", "program": "dft", "energy_above_hull_meV_per_atom": 30, "magnetic_order": "none"}, "notes_on_the_results": {"notes": ["By Löwdin's projections, Sn1's valence shell holds 1.31 s and 2.16 p electrons, of which the p orbital along the axis of Vzz holds 0.70 electrons, and the two across it 0.73 each on average; Sn2's valence shell holds 1.30 s and 2.11 p electrons, of which the p orbital along the axis of Vzz holds 0.73 electrons, and the two across it 0.69 each on average. These counts move charge from anions to cations, so they compare only between sites with like neighbours, and to about 0.03 electron. In our tests an imbalance of under 0.2 electron followed the gradient poorly. In a few test crystals an s electron was worth about +3.6 mm/s of shift, and a p electron −0.4.", "The remaining notes are on the crystal's structure and ground state.", "The ground state's bands, in r²SCAN+rVV10, touch or overlap only slightly, and that functional can close a real gap."]}, "run_times": {"this_property": ["r²SCAN+rVV10 single point with electric field gradients, 2 runs (12 atoms): 21 s (270 k-points) and 34 s (616 k-points) on 16 vCPUs (AMD EPYC).", "r²SCAN+rVV10 single point (12 atoms, 270 k-points): 28 s on 16 vCPUs (AMD EPYC).", "Together these used 22 vCPU-minutes."]}}